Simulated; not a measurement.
{"formula": "Na2PbO2", "space_group": "Pbcn", "property": "lattice thermal conductivity", "of": {"temperature_K": 600}, "method": {"name": "the phonons' Boltzmann equation with three-phonon, four-phonon and isotope scattering, and wave-like tunnelling between branches, on forces from r²SCAN", "program": "The DFT code, phono3py 4.13 and FourPhonon 1.3, with our own scripts for the force constants", "known_error": "In our tests near 300 K, some in PBEsol, crystals that were too anharmonic for this method or had imaginary modes came out at 0.3 to 4 times the measured value."}, "notes": ["The crystal is taken as perfectly ordered, and any mixing of its elements on one kind of site, as in a solid solution, would usually lower the conductivity, and greatly if their masses differ widely.", "Wavevectors q are in the reciprocal axes of the conventional cell.", "The vibrations are calculated without spin–orbit coupling, which can shift them with such heavy atoms.", "The remaining notes are on the crystal's structure and ground state.", "The gap in r²SCAN is typically 20 to 30% too narrow, by our tests."], "caution": "Some of these results are doubtful; see the notes after them.", "structure": {"cell": {"a": 16.845, "b": 6.886, "c": 5.947}, "sites": [["Na", "4c", 0, 0.1217, 0.25], ["Na", "4c", 0, 0.6275, 0.25], ["Na", "8d", 0.1351, 0.3724, 0.083], ["Pb", "8d", 0.1622, 0.1359, 0.5673], ["O", "8d", 0.0857, 0.3535, 0.4358], ["O", "8d", 0.0965, 0.1021, 0.8898]], "relaxed_in": "r²SCAN", "starting_structure": "a calculated one from the Materials Project"}, "values": {"conductivity_W_per_m_K": null}, "ground_state": {"method": "r²SCAN", "program": "dft", "energy_above_hull_meV_per_atom": 0, "magnetic_order": "none"}, "notes_on_the_results": {"notes": ["The conductivity isn't settled, since in displacements as large as thermal motion's at 600 K the cubic forces are 33.0% of the harmonic ones, and we trust force constants of the lattice at rest only up to 30%. The fitted force constants give no imaginary phonon.", "Its phonons' widths are on average 14.9% of their frequencies, where we trust this perturbation theory only up to 8%. Without four-phonon scattering, whose calculated rates are unsure once they are so high, the mean width would be 6.9%. The solution itself came to 0.69 W/(m K), as a mean over directions. That and the figures below may be far off, and count as no values. In our tests, crystals that were too anharmonic mostly came out at 0.4 to 0.9 times their measured conductivities, but CuI at 4 times. The force constants were fitted to the forces in 36 randomly displaced supercells, with Born charges found by perturbation theory with r²SCAN.", "By direction, the solution came to 0.53 W/(m K) along a, 0.69 along b and 0.84 along c.", "The heat capacity is 2.32 MJ/(m³ K). In displacements as large as classical thermal motion's, the cubic forces are 33% of the harmonic ones. The strongest bonds set that figure, which says little of a loosely held atom. Over all the modes, most of which carry little heat, the phonons' widths are on average 14.9% of their frequencies, and would be 6.9% without four-phonon scattering. Four-phonon collisions make 28% of the scattering of those that carry the heat.", "Half of the heat is carried by phonons below 30 cm⁻¹, and nine tenths below 308, in a spectrum that reaches 536 and whose widest gap runs from 261 to 288. Half is carried by free paths of over 5.4 nm, in modes that hold 0.61% of the heat capacity. Half is carried by phonons that are faster than 1.6 km/s, and half by those that live longer than 2.7 ps. These medians follow whichever modes still carry the heat, so more scattering can raise them.", "By frequency, in steps of 50 cm⁻¹ from zero, the shares of the heat are 72, 5, 1, 7, 2, 1, 2, 3 and 3%, with 3% above 450. By branch, counted from the lowest at each wavevector, the first 6 carry 25, 14, 7, 9, 13 and 2%, and the other 114 together 31%.", "These are the 8 modes with the largest shares of the heat on this mesh of 105 wavevectors, each with its number of equivalent wavevectors, its frequency, speed and lifetime, and their joint share: branch 5 at q = (1/3, 0, 0), ×2, 18 cm⁻¹, 2.6 km/s, 20 ps, 7.1%; branch 1 at q = (1/3, 0, 0), ×2, 7 cm⁻¹, 0.95 km/s, 84 ps, 3.9%; branch 1 at q = (1/3, 1/5, 1/7), ×8, 24 cm⁻¹, 1.9 km/s, 5.3 ps, 3.9%; branch 2 at q = (1/3, 0, 1/7), ×4, 19 cm⁻¹, 2.1 km/s, 7.6 ps, 3.5%; branch 1 at q = (0, 0, 1/7), ×2, 10 cm⁻¹, 1.5 km/s, 22 ps, 3.2%; branch 5 at q = (1/3, 0, 1/7), ×4, 31 cm⁻¹, 3.1 km/s, 2.8 ps, 2.9%; branch 1 at q = (1/3, 1/5, 0), ×4, 20 cm⁻¹, 1.9 km/s, 6.1 ps, 2.8%; branch 4 at q = (0, 0, 1/7), ×2, 30 cm⁻¹, 3.4 km/s, 3.8 ps, 2.8%. The modes nearest Γ also stand for the longer waves that the mesh misses, so their shares, and those of the lowest frequencies, depend on the mesh. The four-phonon rates are sampled at random, so the lifetime and share of a mode that is scattered mostly that way can be far off.", "It would be 24% higher without four-phonon scattering, the same with one isotope of each element, and the same by relaxation times. Tunnelling between modes gives 53% of it, or 0.36 W/(m K), which is left out of the shares of the heat above. Our own correction for the longest sound waves, which phono3py's mesh samples poorly, gives 8% of the conductivity. In grains of 100 nm, whose walls scatter every phonon, it is 0.65 W/(m K), or 94% as much. That includes 0.36 W/(m K) of tunnelling, which was calculated again with the walls' scattering added to the modes' widths. Of the heat in those grains, tunnelling aside, half is carried below 32 cm⁻¹ and nine tenths below 350, and the lowest three branches carry 43%. With tunnelling, the conductivity within such a grain is 0.46 W/(m K) along a, 0.67 along b and 0.81 along c. Tunnelling isn't calculated again for the mean values without four-phonon scattering and with one isotope of each element, but is held at 0.36 W/(m K).", "By the fitted force constants, the lowest optical mode at Γ is 14 cm⁻¹, moving the atoms mostly along c, with 72% of its kinetic energy on Pb, 17% on Na and 11% on O; and the lowest mode of the waves that double the cell, at q = (1/2, 0, 0), is 10 cm⁻¹, moving the atoms mostly along c, with 73% of its kinetic energy on Pb, 16% on Na and 11% on O. Under 40 cm⁻¹ the fit can be off by tens of cm⁻¹, and can hide a weak instability. A mode can be low because its atoms are heavy, so these shares needn't show which atom is held most loosely.", "At 600 K its phonons are strongly damped. Heat then also shifts their frequencies, which is left out, and can change the value by a third or more.", "In its harmonic spectrum, by frozen waves, a mode at Γ or on the zone's boundary is too soft, beside the calculation's noise, to be sure of its frequency or that it's real.", "The remaining notes are on the crystal's structure and ground state.", "Learned potentials relaxed some other structures of this formula and put them higher, and DFT didn't calculate them, so one may still be lower."]}, "run_times": {"this_property": ["Drawing of randomly displaced supercells: 3 s on 4 vCPUs (AMD EPYC).", "r²SCAN single point, 40 runs: from 9 s (120 atoms, 2 k-points) to 60 s (200 atoms, 3 k-points) on 16 vCPUs, summing to 16 min.", "r²SCAN DFPT permittivity and Born charges with their ground state (40 atoms, 24 k-points, further k-points of its own for the field's response): 67 s on 16 vCPUs (AMD EPYC).", "phono3py and FourPhonon, phonon Boltzmann transport with three-phonon scattering and randomly sampled four-phonon processes, after a fit of force constants to given forces (40 atoms, 105 three-phonon q-points): 11 min on 16 vCPUs (AMD EPYC).", "Together these used 7.6 vCPU-hours."]}}